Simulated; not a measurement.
{"title": "SiHSiH₃(g) + H* → SiH₂(SiH₃)*, at a surface Ge atom next to Si on H-covered Si(001)-2×1", "sort": "insertion in a surface bond", "process": "epitaxy on Si from the vapour, or its doping, pretreatment or contamination", "equation": "SiHSiH₃(g) + H* → SiH₂(SiH₃)*", "surface": "H-covered Si(001)-2×1: rows of dimers, eight to a cell. Each dangling bond bears H. The site is the two atoms of one dimer (Ge and Si), which each bear H. The step takes place at the first of those two atoms. In the equation, * marks a group on the surface.", "molecules": ["silylsilylene"], "series": [{"series": "insertion in a surface bond, as the reaction changes (crystal: Si; face: (001)-2×1; cover of the other sites: H; at a surface Ge atom next to Si)", "what_changes": "the reaction", "here": "SiHSiH₃(g) + H* → SiH₂(SiH₃)*"}, {"series": "insertion in a surface bond, as the site's atoms change (reaction: SiHSiH₃(g) + H* → SiH₂(SiH₃)*; crystal: Si; face: (001)-2×1; cover of the other sites: H)", "what_changes": "the site's atoms", "here": "at a surface Ge atom next to Si"}], "method": {"slab": "The slab has 7 atomic layers, and was built at the bulk's r²SCAN+rVV10 lattice constants. Its lowest two layers are held, as is the underside's ending of H. The top's reconstruction and cover were chosen, and weren't tested against others. For this record DFT relaxed all but the 64 held atoms of the slab's 160 (GeSi₁₁₁H₄₈), in a periodic cell of 15.37 by 15.37 Å at 90° (2.36 nm²) that is 27.5 Å high.", "dft": "Plane-wave PAW DFT in our DFT code, with a cutoff of 510 eV (around which the plane waves fade out), the single k-point (0.25, 0.25), Gaussian smearing of 0.02 eV and a dipole correction. Each gas is one molecule in a box, at the same cutoff. Structures were converged on r²SCAN+rVV10's own forces, to 0.03 eV/Å unless a doubt says otherwise, by our optimiser, in which a learned potential only chooses the next point. Each energy is then a single point with a search for lower electronic states, magnetic ones included. The values in HSE06-D3(BJ), rev-vdW-DF2, RPBE and ωB97M-V are such single points on r²SCAN+rVV10's structures, and not those methods' own minima or saddles. RPBE has no dispersion term, so can put a state that dispersion binds, as it does a large adsorbed molecule, far too high.", "search": "Paths were searched with the potential PET-MAD (PET-MAD-S 1.6, learned from r²SCAN without spin), with D3(BJ) added. From 1 choice of reacting atoms it relaxed 80 poses with the bonds half made, tried to climb from 16 of them to saddles, and drove the bonds from 10 other starts, and found 8 paths, repeats included. One of the lowest paths was then tried in DFT. A lower path, or another reaction altogether, may exist. Any barrier between the gas and the path's start wasn't searched for in DFT.", "clusters": "A value “on a cluster” is the slab's in ωB97M-V, plus the named method's less ωB97M-V's on H14GeSi5, which is cut from each structure around the reacting atoms, with H on its 8 cut bonds. A gas is its own cluster. Those runs are our DFT code's, all-electron and scalar-relativistic, with the functionals in x2c-TZVPPall with added diffuse functions, and with no counterpoise correction. CCSD(T) is on restricted Hartree–Fock orbitals, with a frozen core and frozen natural orbitals, in x2c-TZVPPall, and MP2 adds the step to x2c-QZVPPall with diffuse functions, without extrapolating. Whatever the cluster leaves out, such as most of a molecule's binding by dispersion, stays the hybrid's. As a test of the cut, the change from r²SCAN+rVV10 to ωB97M-V in the reaction energy differs by 0.07 eV between cluster and slab, or 2% of that value.", "zero_point_terms": "They are harmonic, from the vibrations of 12 atoms at and around the reacting bonds, with all the others held. Each is for r²SCAN+rVV10's own states, and needn't suit a method whose value is between others."}, "known_errors": ["This sort of step hasn't been checked against measurements. Where 17 of our saddles' energies from the gas were set against experiments, mostly for small molecules on silicon and metals, r²SCAN+rVV10 was off by 0.38 eV on average (70% of their mean size), and too low in 16. On the same structures the error was 0.30 eV (55%) in rev-vdW-DF2, 0.28 eV (51%) in RPBE.", "In 94 random steps of this kind, a second search with two to four times the tries found a path more than 0.1 eV lower, or one with no barrier, in 6, where barriers averaged 1.0 eV. Six slower ones hadn't ended, and neither search can find a mechanism that wasn't among its routes.", "On our structures, mostly of non-metals, VASP's single points repeated 133 of r²SCAN+rVV10's barriers to 0.008 eV on average (1% of their mean size), and 159 reaction energies to 0.012 eV (1%). A finer k-mesh moved such values by under 0.01 eV on average (under 1%), and by 0.17 eV at most.", "Energies are electronic ones, extrapolated to no smearing, with no zero-point, thermal or entropy terms and no spin–orbit coupling. They hold for this slab and coverage, and the slab's size wasn't varied for this case."], "doubts": ["Some of these results are doubtful; see the notes after them."], "reacting_bonds": {"site_and_mechanism": "the Si atom enters the Ge–H bond", "bonds_to_form": ["Si161–Ge11", "Si161–H159"], "bonds_to_break": ["Ge11–H159"]}, "outcome": "No barrier was found along this path. DFT followed it downhill to the reacted state. It starts 0.15 eV below the reactants apart, with the gas's nearest atom 3.1 Å from one of the surface's.", "values": [{"quantity": "barrier from the path's start to its end", "definition": "No saddle was found, in r²SCAN+rVV10. The other methods didn't test that.", "eV": {"r²SCAN+rVV10": 0.0}}, {"quantity": "reaction energy", "definition": "The energy of the path's end less that of the reactants apart. It's negative where the step releases energy. The product is the minimum in which this path ends, and may not be the lowest.", "eV": {"r²SCAN+rVV10": -3.15, "CCSD(T) on a cluster": -3.01, "HSE06-D3(BJ)": -3.26, "rev-vdW-DF2": -2.94, "RPBE": -2.48, "ωB97M-V": -2.94}, "agreement": "The slab's 4 methods with dispersion agree on the sign, and span 0.32 eV, or 10% of r²SCAN+rVV10's value. RPBE, without dispersion, has the same sign as r²SCAN+rVV10.", "zero_point_term_to_add_eV": {"r²SCAN+rVV10": 0.12}}], "states": {"about": "All of these are r²SCAN+rVV10's, unless a key names another method. An atom's number is its place in the cell, and a bonded neighbour is any atom within about 1.3 times the sum of the covalent radii, which at a saddle can be a mere contact. Energies count from the surface before the step, with any arriving gas far away. Stiff vibrations are the harmonic ones above 1300 cm⁻¹, of the atoms around the reacting bonds alone. Bader's charges are left out where their basins were doubtful, and on a slab with covalent bonds between like atoms, where their signs can mislead. Löwdin's are on another scale, and are too positive by the electrons that their orbitals miss, as their mean shows. A slab's gap and edges are those of the whole thin slab at its k-points, surface states and underside included, so they aren't the material's own. Those points omit Γ, so they can overstate even the slab's gap, and serve only to compare states. Where a molecule has no bound empty level, its LUMO is a state of its box. The dipole is the whole cell's, and is positive where its positive end is on top.", "in_order": [{"state": "the surface before the step", "is": "a minimum", "lengths_Å": {"Ge11–H159": 1.54}, "stiff_vibrations_per_cm": [2064, 2160], "bonded_neighbours_Å": {"Ge11": "H159 1.54, Si23 2.39, Si27 2.39, Si12 2.45", "H159": "Ge11 1.54"}, "loewdin_charges_e": {"Ge11": 0.03, "H159": -0.01, "mean of all atoms": 0.04}, "gap_eV": {"r²SCAN+rVV10": 1.98, "HSE06-D3(BJ)": 2.44}, "band_edges_from_the_vacuum_eV": {"r²SCAN+rVV10": {"highest_filled": -5.37, "lowest_empty": -3.39}, "HSE06-D3(BJ)": {"highest_filled": -5.62, "lowest_empty": -3.18}}, "dipole_e_Å": 0.21}, {"state": "the arriving gas", "is": "a molecule of Si₂H₄", "stiff_vibrations_per_cm": [2036, 2134, 2197, 2212], "bonded_neighbours_Å": {"Si161": "H166 1.52, Si162 2.36"}, "loewdin_charges_e": {"Si161": 0.19, "mean of all atoms": 0.05}, "homo_lumo_gap_eV": {"r²SCAN+rVV10": 2.18, "HSE06-D3(BJ)": 2.6}}, {"state": "the path's start", "is": "no minimum, but the point from which DFT's free relaxation began, as the potential's search placed it", "energy_eV": -0.15, "lengths_Å": {"Si161–Ge11": 4.24, "Si161–H159": 3.06, "Ge11–H159": 1.54}}, {"state": "the path's end", "is": "a minimum", "energy_eV": -3.15, "lengths_Å": {"Si161–Ge11": 2.38, "Si161–H159": 1.49, "Ge11–H159": 3.17}, "stiff_vibrations_per_cm": [2155, 2180, 2192, 2202, 2211, 2217], "bonded_neighbours_Å": {"Ge11": "Si161 2.38, Si27 2.40, Si23 2.40, Si12 2.45", "H159": "Si161 1.49", "Si161": "H166 1.49, H159 1.49, Si162 2.34, Ge11 2.38"}, "loewdin_charges_e": {"Ge11": -0.1, "H159": -0.06, "Si161": 0.28, "mean of all atoms": 0.04}, "gap_eV": {"r²SCAN+rVV10": 1.98, "HSE06-D3(BJ)": 2.43}, "dipole_e_Å": 0.24}]}, "structures": {"about": "Positions in Å of the reacting groups and the atoms that hold them, with the vacuum along +z. The slab is periodic in its plane, so two bonded atoms may be printed a cell apart. The minima and saddles are r²SCAN+rVV10's.", "the path's start": "Ge11 8.40 7.68 15.03; Si12 10.85 7.68 14.99; Si23 7.79 5.74 13.77; Si27 7.79 9.63 13.77; H159 7.87 7.67 16.47; Si161 8.94 6.33 19.01; Si162 10.77 5.42 20.15; H163 11.04 3.96 20.02; H164 12.06 6.16 20.28; H165 10.02 5.60 21.45; H166 9.49 7.71 19.34", "the path's end": "Ge11 8.38 7.69 15.04; Si12 10.83 7.69 14.99; Si23 7.80 5.75 13.75; Si27 7.79 9.63 13.76; H159 6.23 6.70 17.14; Si161 7.44 7.55 17.22; Si162 9.01 6.63 18.69; H163 9.65 5.45 18.05; H164 10.06 7.64 18.98; H165 8.39 6.20 19.97; H166 7.02 8.91 17.68"}, "notes_on_the_results": {"doubts": ["The single point of the arriving gas has a force of 0.20 eV/Å, where the run that made its structure had 0.01."]}, "run_times": ["relaxations with the learned potential PET-MAD and D3(BJ) (160 atoms): 20 s on 8 vCPUs (Intel Xeon).", "search for the step's paths with the learned potential PET-MAD and D3(BJ) (166 atoms): 4,195 s on 16 vCPUs (AMD EPYC).", "r²SCAN+rVV10 relaxation in our DFT code, with the learned potential PET-MAD choosing the steps (160 atoms): 52 s on 16 vCPUs (AMD EPYC).", "r²SCAN+rVV10 single point in our DFT code, with a search for lower electronic states, 3 runs (160 to 166 atoms): 114 to 1,132 s each on 16 vCPUs (AMD EPYC).", "r²SCAN+rVV10 relaxation of a molecule in our DFT code, with the learned potential PET-MAD choosing the steps (6 atoms): 49 s on 8 vCPUs (AMD EPYC).", "r²SCAN+rVV10 single point of a molecule in our DFT code, with a search for lower electronic states (6 atoms): 43 s on 8 vCPUs (AMD EPYC).", "r²SCAN+rVV10 search for saddles and their ends in our DFT code, with the learned potential PET-MAD choosing the steps (166 atoms): 592 s on 16 vCPUs (AMD EPYC).", "rev-vdW-DF2 single point of a molecule in our DFT code, with a search for lower electronic states (6 atoms): 20 s on 8 vCPUs (AMD EPYC).", "RPBE single point of a molecule in our DFT code, with a search for lower electronic states (6 atoms): 13 s on 8 vCPUs (AMD EPYC).", "HSE06-D3(BJ) single point of a molecule in our DFT code, with a search for lower electronic states (6 atoms): 22 s on 8 vCPUs (AMD EPYC).", "ωB97M-V single point of a molecule in our DFT code, with a search for lower electronic states (6 atoms): 44 s on 8 vCPUs (AMD EPYC).", "rev-vdW-DF2 single point in our DFT code, with a search for lower electronic states, 2 runs (160 to 166 atoms): 94 to 130 s each on 16 vCPUs (AMD EPYC).", "RPBE single point in our DFT code, with a search for lower electronic states, 2 runs (160 to 166 atoms): 89 to 91 s each on 16 vCPUs (AMD EPYC).", "HSE06-D3(BJ) single point in our DFT code, with a search for lower electronic states, 2 runs (160 to 166 atoms): 21 to 27 s each on one H200.", "ωB97M-V single point in our DFT code, with a search for lower electronic states, 2 runs (160 to 166 atoms): 72 to 73 s each on one H200.", "r²SCAN+rVV10 force constants by finite differences in our DFT code, 2 runs (160 to 166 atoms): 641 to 1,059 s each on 16 vCPUs (AMD EPYC).", "r²SCAN+rVV10 force constants by finite differences in our DFT code (6 atoms): 69 s on 8 vCPUs (AMD EPYC).", "single points of a molecule or a capped cluster in HSE06-D3(BJ), ωB97M-V, r²SCAN+rVV10, in a triple-zeta basis, in our DFT code, 3 runs (6 to 20 atoms): 4 to 16 s each on 8 vCPUs (AMD EPYC, Intel Xeon).", "CCSD(T) of a molecule or a capped cluster in a triple-zeta basis, with MP2 in a quadruple-zeta one, in our DFT code, 2 runs (6 to 14 atoms): 6 to 48 s each on 8 vCPUs (AMD EPYC).", "CCSD(T) of a molecule or a capped cluster in a triple-zeta basis, with MP2 in a quadruple-zeta one, in our DFT code (20 atoms): 96 s on 16 vCPUs (AMD EPYC)."]}